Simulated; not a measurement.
{"formula": "CaWO4", "space_group": "I4_1/a", "property": "the elastic constants, and the bulk, shear and Young's moduli", "method": {"name": "small strains, starting from the crystal as relaxed in optB88-vdW", "program": "VASP 6.6.1", "run_in": "optB88-vdW", "as_run": ["VASP strained the relaxed crystal, in optB88-vdW."], "in_general": "The cell is strained slightly along each independent direction, its atoms are relaxed, and the elastic constants are read from the stresses, in the ground state's own method and magnetic order. The moduli are Hill's means for a dense polycrystal at 0 K. They say how a perfect crystal gives at first, and nothing of when it yields or breaks. Our DFT code, VASP or ABINIT gives the forces and stresses, and our own scripts fit the constants to them. Outside our DFT code they also relax the atoms, and they correct VASP's stress for its cutoff."}, "notes": ["VASP strained the relaxed crystal, in optB88-vdW."], "values": {"bulk_modulus_in_GPa": 83, "shear_modulus_in_GPa": 37, "Young's_modulus_in_GPa": 96}, "structure": {"origin_choice": 2, "cell": {"a": 5.255, "c": 11.378}, "sites": [["Ca", "4a", 0, 0.25, 0.125], ["W", "4b", 0, 0.25, 0.625], ["O", "16f", 0.1537, 0.0066, 0.7114]], "relaxed_in": "optB88-vdW", "starting_structure": "a measured one from the Crystallography Open Database"}, "notes_on_the_results": {"notes": ["Elastic constants in GPa (atoms relaxed under strains of about 1%, x along a and y in the plane of a and b): C₁₁ = 149, C₁₂ = 65.4, C₁₃ = 48.3, C₃₃ = 131, C₄₄ = 32.9, C₆₆ = 40.0, C₁₆ = −18.3.", "A polycrystal, by Hill's mean: bulk modulus 83.1 GPa, shear modulus 36.9 GPa, Young's modulus 96.3 GPa, Poisson's ratio 0.31."]}, "run_times": {"this_calculation": ["The learned potential PET-OMat, finite-difference Hessian to precondition DFT's relaxation, 5 runs (12 atoms): 11 to 16 s each on 4 vCPUs (AMD EPYC), summing to 72 s.", "VASP, optB88-vdW relaxation in a fixed cell for the elastic constants, 5 runs (12 atoms, 128 k-points): from 98 s (2 steps) to 6.9 min (4 steps) on 16 vCPUs (AMD EPYC), summing to 25 min.", "Together these used 6.8 vCPU-hours."]}}